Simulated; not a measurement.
{"formula": "C6H3FeN2O5", "space_group": "C2/c", "property": "refractive index and optical absorption", "method": {"name": "r²SCAN+rVV10 by independent particles, moved to HSE06's gap, without excitons, local fields, phonons or spin–orbit coupling", "program": "dft", "known_error": "We have no test on magnets, and in our tests on 54 other crystals with direct gaps over 1.2 eV, it missed the refractive index measured below the gap by 3% on average."}, "notes": ["HSE06 can hold up moments and open a false gap in a compound that is really a metal, as many with one d electron or a mixed valence are.", "The onsets share the error of HSE06's gap. In our tests on 44 magnetic insulators of 3d metals, HSE06 missed the measured gap, mostly an edge of absorption, by 0.7 eV on average, and was usually too wide.", "The remaining notes are on the crystal's structure and ground state.", "Without a U, the gap in r²SCAN+rVV10 of a compound with moments on an open d shell can be several times too narrow.", "r²SCAN+rVV10 can choose the wrong magnetic order, or give one to a crystal that really has none."], "caution": "Some of these results are doubtful; see the notes after them.", "structure": {"cell": {"a": 7.868, "b": 9.233, "c": 18.781, "beta": 91.4}, "sites": [["Fe", "4c", 0.25, 0.25, 0], ["Fe", "4e", 0, 0.0241, 0.25], ["C", "8f", 0.0163, 0.2464, 0.8769], ["C", "8f", 0.0266, 0.4786, 0.8966], ["C", "8f", 0.0543, 0.0935, 0.8964], ["C", "8f", 0.0622, 0.3743, 0.4282], ["C", "8f", 0.0933, 0.3112, 0.6726], ["C", "8f", 0.2085, 0.252, 0.7275], ["O", "8f", 0.0185, 0.0092, 0.3537], ["O", "8f", 0.0833, 0.2926, 0.0685], ["O", "8f", 0.1228, 0.0728, 0.9562], ["O", "8f", 0.1803, 0.1684, 0.2436], ["O", "8f", 0.1942, 0.1211, 0.7464], ["N", "8f", 0.0889, 0.3517, 0.9187], ["N", "8f", 0.0836, 0.4571, 0.6584], ["H", "8f", 0.1271, 0.3931, 0.48], ["H", "8f", 0.1563, 0.3198, 0.3948], ["H", "8f", 0.1515, 0.5358, 0.685]], "relaxed_in": "r²SCAN+rVV10", "starting_structure": "a measured one from the Crystallography Open Database"}, "values": {"refractive_index_at_long_wavelengths": 1.86, "electronic_permittivity": 3.48, "refractive_index_at_589_nm": 1.96, "refractive_index_at_589_nm_by_polarisation": {"at 36° from a": 1.82, "along b": 1.96, "at 37° from c": 2.1}, "birefringence_at_long_wavelengths": 0.28, "birefringence_at_589_nm": 0.283, "abbe_number": null, "onset_of_direct_absorption_at_1_per_μm_eV": 2.19, "onset_above_band_gap_eV": 0.03, "onset_of_direct_absorption_at_10_per_μm_eV": 3.91, "direct_absorption_at_589_nm_per_μm": 0, "efficiency_of_an_ideal_solar_cell_0.5_μm_thick_by_direct_absorption_percent": 8.8}, "ground_state": {"method": "r²SCAN+rVV10", "program": "dft", "energy_above_hull_meV_per_atom": 195, "magnetic_order": "antiferromagnetic"}, "notes_on_the_results": {"notes": ["Every transition is moved up by 1.69 eV, which makes the least direct gap 2.15 eV, as in HSE06. That is also its band gap.", "The transition across r²SCAN+rVV10's least direct gap is forbidden or nearly so: its Kane energy 2|p|²/m is under 0.01 eV. No transition at that point up to 3.0 eV higher has a mean Kane energy of 1 eV.", "Some polarisation reaches 1 per μm at 2.16 eV, and at 2.36 eV all of them do, a spread of 0.21 eV. The first polarisation lies at 35° from a and the last at 36° from a, 2° apart. In between, the strongest absorption falls back to 0.28 per μm, at 2.29 eV.", "Up to 9 eV, the mean ε₂, smoothed by 0.1 eV, has 5 peaks, of which the lowest in energy and the most prominent are 0.24 at 2.4 eV, 2.5 at 4.2 eV, 3.2 at 5.4 eV and 2.8 at 7.3 eV.", "The mean index rises by 0.0192 from 656 to 486 nm, for an Abbe number of 50.4, which doesn't count, since the crystal absorbs at or near those wavelengths.", "Sunlight (AM1.5G) offers 11.5 mA/cm² above the band gap of 2.15 eV, of which a film 500 nm thick on a mirror, with no reflection at its front, absorbs 5.2. With only the radiative loss of a perfect absorber with that gap, a film's efficiency would be 8.8%. That is as uncertain as the absorption near the edge.", "The shift exceeds the gap that it corrects, so the strength of the absorption near the edge is uncertain. Where that absorption is strong, the index is uncertain too, even at long wavelengths. In a magnet one shift for all transitions is crude, and those within an ion's own shell, which colour many such crystals, are missing.", "The remaining notes are on the crystal's structure and ground state.", "Its volume ends 7% smaller and its cell's a ends 7% shorter than in the measured structure from which it began.", "An atom of Fe has a shortest bond of 1.90 Å, against 2.07 in the starting structure."]}, "run_times": {"this_property": ["HSE06 single point with band energies (136 atoms, 4 k-points, bands at 3 k-points, spin-polarised): 2.2 min on 32 vCPUs (AMD EPYC).", "r²SCAN+rVV10 single point with independent-particle optics (136 atoms, 32 k-points, 16-point k-mesh for the optics, 700 bands, k·p interpolation between the k-points, spin-polarised): 6.3 min on 16 vCPUs (AMD EPYC).", "r²SCAN+rVV10 single point with independent-particle optics (136 atoms, 32 k-points, 1 k-point for the optics, 189 empty bands, spin-polarised): 6.4 min on 16 vCPUs (AMD EPYC).", "Together these used 4.6 vCPU-hours."]}}